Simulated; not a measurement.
{"formula": "AgCuGa2Se4", "space_group": "I-4", "property": "point defect", "of": {"defect": "Ag vacancy"}, "method": {"name": "HSE06 supercell at one k-point, with the atoms held where r²SCAN left them after a search in PBEsol, and corrected for its size", "program": "VASP 6.6.1, with our DFT code for the band gap and the permittivities, and pydefect 0.10.1 for the correction"}, "notes": ["Charges from +1 to −1 were calculated, in a supercell of 48 atoms whose images lie 10.7 Å apart. There, at one mean-value k-point, away from Γ, VASP relaxed six defect structures with PBEsol, and then, with r²SCAN, the best at each charge that the defect held. A relaxation stops, often at its first step in the second functional, once it is predicted to gain under 4 meV more in the first or 8 meV in the second, and that gain is counted. One that runs out of steps may have up to 50 meV left. The size correction (after Kumagai and Oba) uses a static permittivity of 11.4 to 11.9 by axis.", "A shallow level's depth isn't the hybrid's own, since the model takes its mass and permittivity from the study in r²SCAN.", "The remaining notes are on the crystal's structure and ground state.", "r²SCAN puts Cu's and Ag's filled d levels too high, so such a compound's gap is typically 0.6 to 1.1 eV too narrow, and can close."], "caution": "Some of these results are doubtful; see the notes after them.", "structure": {"cell": {"a": 5.785, "c": 11.144}, "sites": [["Ag", "2a", 0, 0, 0], ["Cu", "2c", 0, 0.5, 0.25], ["Ga", "2b", 0, 0, 0.5], ["Ga", "2d", 0, 0.5, 0.75], ["Se", "8g", 0.2352, 0.2361, 0.3682]], "relaxed_in": "r²SCAN", "starting_structure": "a calculated one from the Materials Project"}, "values": {"host_band_gap_eV": 1.31, "stable_charges": [0, -1], "transition_levels": [{"charges": "0/-1", "above_valence_band_eV": 0.05, "below_conduction_band_eV": 1.26, "kind": "shallow acceptor"}]}, "ground_state": {"method": "r²SCAN", "program": "our DFT code", "energy_above_hull_meV_per_atom": 11, "magnetic_order": "none"}, "notes_on_the_results": {"notes": ["VASP then ran HSE06 on two of the defect's structures and on the perfect cell, with the atoms held. Those are the states that were stable in r²SCAN or might become so, and the hybrid hasn't tested any other charge. The valence-band top is the perfect cell's highest level, moved by r²SCAN's step from its k-point to the true top, and the gap of 1.3 eV is HSE06's by our DFT code.", "As the Fermi level rises through the gap, the defect's charge goes from 0 to −1. (0/−1) is shallow: no deeper state of its hole was found, and a hydrogen-like model with a calculated band mass of 0.49 free-electron masses binds it by roughly 0.05 eV. No positive state was found to be stable in the gap.", "Counting from the valence-band top, the study from r²SCAN's energies, in the same gap, has (0/−1) shallow, about 0.05 eV from the valence-band top by a hydrogen-like model.", "At a charge of −1, its 4 nearest Se (at first 2.61 Å away) move about 0.2 Å inwards.", "In HSE06 some of the charge is in a band at a charge of 0, so that state is left out.", "These further numbers aren't settled. A state at a charge of 0 isn't counted, since some of the charge is in a band. If it is counted, then by HSE06's own states, at 0 and −1, (0/−1) lies 0.03 eV above the valence-band top. The energy of so spread a hole depends on the cell. At its one k-point, the perfect crystal's highest filled level lies 0.21 eV below the valence-band top, and the hole gains up to 0.12 eV by exchange with itself."], "on_the_method": {"known_error": "This sort of defect wasn't checked systematically, but donors' levels deeper than 0.1 eV were 0.3 eV from measured ones on average, and anion vacancies' 0.5 eV."}}, "run_times": {"this_property": ["Our DFT code, r²SCAN single point (8 atoms, 4×4×4 k-mesh): 13 s on 4 vCPUs (Intel Xeon).", "Our DFT code, HSE06 single point with band energies (8 atoms, 75 k-points, bands at 1 k-point): 63 s on 16 vCPUs (Intel Xeon).", "Our DFT code, r²SCAN single point with band energies (8 atoms, 5×5×5 k-mesh, bands at 4 k-points): 13 s on 4 vCPUs (Intel Xeon).", "Our DFT code, r²SCAN DFPT Γ-point phonons, permittivity and Born charges with their ground state (8 atoms, 200 k-points, further k-points of its own for the field's response): 2.5 min on 16 vCPUs (AMD EPYC).", "pydefect, finite-size charge corrections, 6 runs: 1 to 2 s each on 4 vCPUs, summing to 11 s.", "Its runs, timed or not, include those on the perfect crystal, and the semilocal search for the defect's structures."]}}